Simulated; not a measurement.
{"title": "InF leaving (*P)₂(*PH)InF, on bare InP(110) (after 1 HF)", "sort": "desorption of a product", "process": "chemical etching, by neutral molecules or atoms in a vacuum, with no ions, light or solvent", "equation": "(*P)₂(*PH)InF → the surface without it + InF(g)", "notation": "A star marks an atom that is bound to the rest of the solid, a dot a dangling bond, and (g) one molecule or atom in the gas.", "surface": "bare InP(110). The surface had already been through *In + *P + HF(g) → *In–F + *P–H. Each earlier step gave the lowest such product that a search found, whatever its barrier.", "series": [{"series": "A surface atom desorbs with its end groups (the earlier steps: 1 × HF on one cation; what leaves with it: F)", "what_changes": "the surface and its site", "here": "bare InP(110); In"}, {"series": "A surface atom desorbs with its end groups (the surface: bare InP(110); the earlier steps: 1 × HX on one In; what leaves with it: X; the atom: In)", "what_changes": "the halogen X", "here": "F"}], "method": {"slab": "The slab was cut from the bulk crystal, with 5 atomic layers and a bare, relaxed back. The lowest 2 are held. For this record DFT relaxed all but the 24 held atoms of the slab's 62 (In₃₀P₃₀HF), in a periodic cell of 12.49 by 11.77 Å at 90° (1.47 nm²) that is 25 Å high. The cell's sides and the held atoms' places were set beforehand, with our DFT code, another plane-wave PAW code.", "dft": "Plane-wave PAW DFT in VASP 6.6.1, with a cutoff of 500 eV, a 2×2 mesh of k-points shifted from Γ by 0.5 and 0.5 of a step, Gaussian smearing of 0.01 eV and a dipole correction. Each gas is one molecule in a box, at the same cutoff. The PAW datasets are VASP's F_GW_new, H_GW, In_d and P_h, whose projectors are applied in real space on slabs. Structures were converged on r²SCAN+rVV10's own forces, to 0.03 eV/Å unless a doubt says otherwise, by our optimiser, in which a learned potential only chooses the next point. Each energy is then a single point from a fresh start, with its total moment held at a whole number. Where a closed shell on a slab had orbitals that polarise easily, or a narrow gap, a start with opposed moments was tried too, and a triplet if that won, if the gap was narrow or, in r²SCAN+rVV10, if one atom had filled and empty levels close together. A molecule with a small gap was tried at other total moments. Other methods began from r²SCAN+rVV10's moments, and on a slab kept an open shell's total. The lowest state is given, and that search can miss a lower one. The values in HSE06-D3(BJ), rev-vdW-DF2 and RPBE are such single points on r²SCAN+rVV10's structures, and not those methods' own minima or saddles. RPBE has no dispersion term, so can put a state that dispersion binds, as it does a large adsorbed molecule, far too high. Short launches in RPBE start each run, seed its spins, and print the charges of r²SCAN+rVV10's orbitals, which they then hold still. Their energies and forces, of which VASP can warn, aren't used. HSE06's exact exchange is on VASP's coarser grid (PRECFOCK = Fast), which by an estimate puts about 1% of such cases off by 0.02 to 0.05 eV, or over 10% of a small value.", "search": "Paths were searched with the potential PET-MAD (PET-MAD-S 1.6, learned from r²SCAN without spin), with D3(BJ) added. From 1 choice of reacting atoms it relaxed 95 poses with the bonds half made, tried to climb from 4 of them to saddles, and drove the bonds from 10 other starts, and found 10 paths, repeats included. 3 of the lowest paths were then tried in DFT. The record gives the lowest, preferring those without side reactions. Each saddle has a negative curvature in DFT, and was followed down on both sides. A lower path, or another reaction altogether, may exist. Beside those counts, a second search from 21 new starts, with another learned potential, offered DFT two further paths. The path that is given came from it. The lowest product was also sought by a second search, from new starts.", "zero_point_terms": "They are harmonic, from the vibrations of 13 atoms at and around the reacting bonds, with all the others held. DFT's are from central differences of 0.03 Å, which soften the turning of an X–H, so that a free H₂'s or HF's reads up to about 200i cm⁻¹. "}, "known_errors": ["This sort of step hasn't been checked against measurements. Where 17 saddles from the same search were set against experiments, mostly for small molecules on silicon and metals, r²SCAN+rVV10's energy from the gas was off by 0.38 eV on average (70% of their mean size), and too low in 16. These checks, and any counts of repeated searches, are from calculations in our DFT code, another code. The quickest 26 of 28 steps that were searched afresh in both codes had the same sort of outcome, though in one a search found only a part of the path. Their r²SCAN+rVV10 barriers and other energies differed by a mean 0.018 eV (under 2%), and by at most 0.05 eV but for two reaction energies (0.13 and 0.28 eV), whose searches probably found different products. The other 2 weren't compared.", "In a random 44 steps with a whole barrier, a harder search from another seed moved that by a mean 0.04 eV (3%), and lowered no highest saddle by over 0.05 eV, but in two it found only a barrier 0.3 or 0.5 eV (5 or 48%) higher. Of eight with a partial or stray path, it lowered one by 1.05 eV (75% of those barriers' mean). Of 11 with no barrier, it gave a saddle in one. ", "Energies are electronic ones, extrapolated to no smearing, with no zero-point, thermal or entropy terms and no spin–orbit coupling. They hold for this slab and coverage, and the slab's size wasn't varied for this case.", "A surface that earlier steps prepared may not be in its lowest form. "], "reacting_bonds": {"mechanism_searched": "The reacting In atom and its F are drawn away from every atom that holds them. They may rest on others before they desorb.", "site_and_mechanism": "directly", "bonds_to_break": ["In49–P43", "In49–P55", "In49–P59"]}, "outcome": "One saddle was found on the path. After that the atoms had to be dragged into the product's bonding, and fell out of it when they were let go, so the path's end is no minimum. The path's end lies 0.17 eV above the saddle, so the whole step needs more than its barrier. The step's largest rise is from the surface before the step to the products apart.", "values": [{"quantity": "barrier, for a part of the step"}, {"quantity": "largest rise", "definition": "Each method's own largest rise from one state to a later one, between the reactants and the products, among the states that it calculated. In r²SCAN+rVV10 it's from the surface before the step to the products apart.", "eV": {"r²SCAN+rVV10": 2.8, "HSE06-D3(BJ)": 3.03, "rev-vdW-DF2": 2.09, "RPBE": 1.88}, "agreement": "The slab's 3 methods with dispersion span 0.94 eV, or 34% of r²SCAN+rVV10's value.", "zero_point_term_to_add_eV": {"r²SCAN+rVV10": -0.05}}, {"quantity": "reaction energy", "definition": "The energy of the products apart less that of the surface before the step. It's negative where the step releases energy. The surface after is the lowest of 2 relaxed forms.", "eV": {"r²SCAN+rVV10": 2.8, "HSE06-D3(BJ)": 3.03, "rev-vdW-DF2": 2.09, "RPBE": 1.53}, "agreement": "The slab's 3 methods with dispersion agree on the sign, and span 0.94 eV, or 34% of r²SCAN+rVV10's value. RPBE, without dispersion, has the same sign as r²SCAN+rVV10.", "zero_point_term_to_add_eV": {"r²SCAN+rVV10": -0.05}}], "notes": ["Where two minima follow each other on the path, the saddle between them wasn't located. They can differ in conformation or in bonding.", "A separate search over sites and conformers found no product of this equation alone that lies more than 0.05 eV below this path's.", "No rate is given, since the barrier or the vibrations that were calculated don't support one."], "states": {"about": "All of these are r²SCAN+rVV10's, unless a key names another method. An atom's number is its place in the cell, and a bonded neighbour is any atom within about 1.3 times the sum of the covalent radii, which at a saddle can be a mere contact. Energies count from the surface before the step, with any arriving gas far away. An imaginary wavenumber is from DFT's curvature along a direction that the optimiser's model gave, so its size is roughly a lower limit. Stiff vibrations are the harmonic ones above 1300 cm⁻¹, of the atoms around the reacting bonds alone. A slab's gap and edges are those of the whole thin slab at its k-points, surface states and underside included, so they aren't the material's own. Those points omit Γ, so they can overstate even the slab's gap, and serve only to compare states. Where a molecule has no bound empty level, its LUMO is a state of its box. The dipole is the whole cell's, and is positive where its positive end is on top. Bader's charges are from VASP's smooth valence density, in basins that critic2 found, and in tests lay up to 0.23 e from those of our DFT code (about 6% of Si's, and 10% of H's). ", "in_order": [{"state": "the surface before the step", "is": "a minimum", "energy_eV": 0.0, "lengths_Å": {"In49–P43": 2.55, "In49–P55": 2.63, "In49–P59": 2.51}, "stiff_vibrations_per_cm": [2395], "bonded_neighbours_Å": {"P43": "In28 2.53, In39 2.54, In37 2.55, In49 2.55", "In49": "F61 1.98, P59 2.51, P43 2.55, P55 2.63", "P55": "H62 1.42, In51 2.53, In40 2.58, In49 2.63", "P59": "In53 2.49, In49 2.51, In38 2.55"}, "bader_charges_e": {"P43": -0.92, "In49": 1.22, "P55": -0.19, "P59": -0.78}, "gap_eV": {"r²SCAN+rVV10": 1.9, "HSE06-D3(BJ)": 2.29}, "band_edges_from_the_vacuum_eV": {"r²SCAN+rVV10": {"highest_filled": -5.92, "lowest_empty": -4.02}, "HSE06-D3(BJ)": {"highest_filled": -6.14, "lowest_empty": -3.85}}, "dipole_e_Å": -0.22}, {"state": "the path's start", "is": "a minimum", "energy_eV": 0.0, "lengths_Å": {"In49–P43": 2.55, "In49–P55": 2.64, "In49–P59": 2.51}}, {"state": "the saddle", "is": "a saddle", "energy_eV": 2.38, "lengths_Å": {"In49–P43": 3.01, "In49–P55": 2.77, "In49–P59": 2.71}, "stiff_vibrations_per_cm": [2381], "bonded_neighbours_Å": {"P43": "P59 2.45, In28 2.55, In37 2.57, In39 2.67, In49 3.01", "In49": "F61 1.99, P59 2.71, P55 2.77, P43 3.01", "P55": "H62 1.42, In51 2.52, In40 2.58, In49 2.77", "P59": "P43 2.45, In53 2.56, In38 2.68, In49 2.71"}, "bader_charges_e": {"P43": -0.67, "In49": 1.02, "P55": -0.17, "P59": -0.56}, "gap_eV": {"r²SCAN+rVV10": 0.65, "HSE06-D3(BJ)": 0.91}, "dipole_e_Å": -0.34}, {"state": "intermediate 1", "is": "a minimum", "energy_eV": 0.98, "lengths_Å": {"In49–P43": 4.82, "In49–P55": 2.93, "In49–P59": 3.01}, "other_bonds_since_the_reactants": "P43–P59 and In50–F61 formed"}, {"state": "the path's end", "is": "no minimum, but the point to which the atoms were dragged", "energy_eV": 2.54, "lengths_Å": {"In49–P43": 7.13, "In49–P55": 4.73, "In49–P59": 5.3}, "other_bonds_since_the_reactants": "P43–P59 formed"}, {"state": "the surface after the step", "is": "a minimum", "stiff_vibrations_per_cm": [2325], "bonded_neighbours_Å": {"P43": "P59 2.29, In28 2.55, In37 2.58, In39 2.77", "P55": "H62 1.43, In51 2.50, In40 2.55", "P59": "P43 2.29, In53 2.58, In38 2.72"}, "bader_charges_e": {"P43": -0.67, "P55": -0.07, "P59": -0.41}, "gap_eV": {"r²SCAN+rVV10": 1.53, "HSE06-D3(BJ)": 1.95}, "band_edges_from_the_vacuum_eV": {"r²SCAN+rVV10": {"highest_filled": -5.6, "lowest_empty": -4.07}, "HSE06-D3(BJ)": {"highest_filled": -5.8, "lowest_empty": -3.85}}, "dipole_e_Å": 0.04, "other_bonds_since_the_reactants": "P43–P59 formed"}, {"state": "the leaving gas", "is": "a molecule of InF", "bonded_neighbours_Å": {"In49": "F61 2.00"}, "bader_charges_e": {"In49": 0.76}, "homo_lumo_gap_eV": {"r²SCAN+rVV10": 4.68, "HSE06-D3(BJ)": 5.19}}]}, "structures": {"about": "Positions in Å of the reacting groups and the atoms that hold them, with the vacuum along +z. The minima and saddles are r²SCAN+rVV10's. The slab is periodic in its plane, so two bonded atoms may be printed a cell apart.", "the path's start": "In28 4.14 11.78 10.40; In37 2.10 8.82 12.54; In38 2.10 14.65 12.58; In39 6.20 8.82 12.57; In40 6.23 14.77 12.42; P43 4.15 10.32 12.47; In49 3.94 11.82 14.52; In51 8.51 12.09 14.11; In53 0.03 12.19 14.18; P55 6.22 13.13 14.41; P59 2.06 13.47 14.84; F61 4.22 10.60 16.06; H62 6.37 14.01 15.51", "the saddle": "In28 4.10 11.78 10.41; In37 2.07 8.83 12.50; In38 2.19 14.54 12.59; In39 6.08 8.97 12.57; In40 6.28 14.68 12.51; P43 3.94 10.58 12.66; In49 4.73 11.19 15.50; In51 8.78 12.11 14.11; In53 0.26 12.09 13.96; P55 6.50 13.09 14.54; P59 2.81 12.32 13.96; F61 5.20 11.59 17.39; H62 6.79 14.02 15.57", "the surface after the step": "In28 4.12 11.79 10.37; In37 2.04 8.80 12.47; In38 2.35 14.44 12.49; In39 6.07 9.09 12.76; In40 6.38 14.61 12.57; P43 3.80 10.68 12.65; In51 8.77 12.23 14.15; In53 0.39 11.99 13.97; P55 6.54 13.22 14.71; P59 2.95 12.29 14.04; H62 7.12 14.33 15.41"}, "run_times": ["search for the lowest product with the learned potential PET-MAD and D3(BJ), 2 runs (62 atoms): 110 to 124 s each on 16 vCPUs (AMD EPYC).", "r²SCAN+rVV10 relaxation in VASP, with the learned potential PET-MAD choosing the steps, 8 runs (60 to 62 atoms): 664 to 2,513 s each on 32 vCPUs (AMD EPYC, Intel Xeon).", "r²SCAN+rVV10 single point in VASP, after a rough start in RPBE, 13 runs (60 to 62 atoms): 390 to 2,889 s each on 32 vCPUs (AMD EPYC, Intel Xeon).", "r²SCAN+rVV10 relaxation of a molecule in VASP, with the learned potential PET-MAD choosing the steps, 2 runs (2 atoms): 51 to 112 s each on 8 vCPUs (AMD EPYC).", "r²SCAN+rVV10 single point of a molecule in VASP, after a rough start in RPBE, 2 runs (2 atoms): 84 to 94 s each on 8 vCPUs (AMD EPYC, Intel Xeon).", "relaxations with the learned potential PET-MAD and D3(BJ) (62 atoms): 62 s on 8 vCPUs (AMD EPYC).", "search for the step's paths with the learned potential PET-MAD and D3(BJ) (62 atoms): 619 s on 16 vCPUs (AMD EPYC).", "starts for a second search with the learned potential PET-MAD and D3(BJ) (62 atoms): 99 s on 8 vCPUs (AMD EPYC).", "searches for saddles and their ends with a learned potential, and not DFT (62 atoms): 170 s on one shared H100.", "single points on a second search's paths with the learned potential PET-MAD and D3(BJ) (62 atoms): 39 s on 4 vCPUs (AMD EPYC).", "r²SCAN+rVV10 search for saddles and their ends in VASP, with the learned potential PET-MAD choosing the steps (62 atoms): 38,333 s on 32 vCPUs (Intel Xeon).", "first guesses at the step's saddles with the learned potential PET-MAD and D3(BJ) (62 atoms): 97 s on 16 vCPUs (AMD EPYC).", "relaxations with a learned potential, and not DFT (60 atoms): 5 s on one shared H100.", "checks of the proposed structures with the learned potential PET-MAD and D3(BJ) (62 atoms): 17 s on 8 vCPUs (AMD EPYC).", "rev-vdW-DF2 single point of a molecule in VASP, after a rough start in RPBE (2 atoms): 61 s on 8 vCPUs (Intel Xeon).", "RPBE single point of a molecule in VASP, after a rough start in RPBE (2 atoms): 35 s on 8 vCPUs (Intel Xeon).", "HSE06-D3(BJ) single point of a molecule in VASP, after a rough start in RPBE (2 atoms): 46 s on 8 vCPUs (Intel Xeon).", "rev-vdW-DF2 single point in VASP, after a rough start in RPBE, 3 runs (60 to 62 atoms): 481 to 905 s each on 32 vCPUs (AMD EPYC, Intel Xeon).", "RPBE single point in VASP, after a rough start in RPBE, 3 runs (60 to 62 atoms): 208 to 812 s each on 32 vCPUs (AMD EPYC, Intel Xeon).", "HSE06-D3(BJ) single point in VASP, after a rough start in RPBE, 3 runs (60 to 62 atoms): 4,007 to 11,159 s each on 32 vCPUs (AMD EPYC, Intel Xeon).", "r²SCAN+rVV10 force constants by finite differences in VASP, 3 runs (60 to 62 atoms): 10,820 to 14,821 s each on 32 vCPUs (AMD EPYC, Intel Xeon).", "r²SCAN+rVV10 force constants by finite differences in VASP (2 atoms): 345 s on 8 vCPUs (Intel Xeon)."]}